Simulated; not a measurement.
{"material": "amorphous Hf₇₀Sr₁₉Zr₁₁ oxide", "nominal_atomic_percent": {"Hf": 24.91, "O": 64.41, "Sr": 6.76, "Zr": 3.91}, "how_its_cells_were_made": "The learned potential PET-MAD-S 1.6 cooled 6 melts of about 101 atoms (starting temperature 4000 to 4500 K) at 88 to 99 K/ps, with its pressure corrected to DFT's, to 45% of their starting temperature, and then to 300 K in a few ps. VASP, in r²SCAN+rVV10 without spin, then relaxed each glass's atoms and volume at 0 K. Springs kept the hot anions from pairing. So fast a quench leaves more disorder than a real glass has, and the composition may really crystallise or unmix.", "cell": "Number 3 of 6. One cell's values scatter about the glass's.", "atoms_in_the_cell": {"Hf": 25, "O": 64, "Sr": 6, "Zr": 4}, "structure": {"method": "A learned potential's quench, last relaxed in r²SCAN+rVV10 by our DFT code.", "cubic_cell_side_angstrom": 11.021, "positions_angstrom": {"Hf": [[0.13, 8.68, 4.03], [6.22, 0.26, 9.21], [0.74, 7.7, 7.33], [8.92, 10.44, 2.26], [5.7, 6.25, 5.91], [9.2, 5.13, 7.17], [3.53, 1.33, 7.45], [7.15, 1.59, 0.74], [9.26, 2.91, 9.52], [6.88, 4.88, 2.94], [4.87, 3.9, 0.67], [6.33, 5.68, 8.9], [0.52, 6.83, 0.95], [3.39, 1.27, 10.71], [5.54, 9.88, 1.87], [10.48, 5.48, 3.94], [7.88, 8.15, 7.63], [0.47, 2.79, 6.82], [0.58, 1.01, 3.95], [2.86, 4.2, 5.2], [10.66, 10.85, 7.06], [8.33, 7.5, 0.47], [9.93, 2.83, 1.59], [7.79, 7.69, 3.88], [6.16, 3.03, 6.44]], "O": [[7.26, 8.76, 2.12], [9.29, 9.21, 0.67], [7.48, 6.13, 7.11], [5.46, 4.63, 7.36], [4.11, 0.34, 1.5], [6.94, 1.73, 4.96], [5.46, 5.49, 1.66], [5.73, 1.48, 7.63], [7.04, 0.38, 2.45], [9.76, 7.05, 7.7], [10.26, 1.41, 5.67], [2.11, 8.6, 3.47], [9.18, 0.9, 0.86], [6.04, 6.69, 3.88], [4.89, 4.96, 10.05], [0.52, 9.49, 8.23], [9.02, 9.73, 7.0], [2.93, 2.34, 9.07], [1.99, 4.05, 7.0], [1.85, 0.18, 0.2], [10.32, 1.38, 8.34], [1.6, 1.03, 7.01], [6.98, 8.16, 5.74], [1.52, 5.17, 3.92], [3.84, 5.93, 5.35], [10.57, 4.03, 8.23], [9.96, 6.61, 10.89], [9.12, 9.28, 4.0], [8.09, 6.33, 2.14], [2.14, 5.62, 0.99], [10.28, 4.16, 5.58], [10.87, 4.69, 2.03], [1.79, 6.85, 8.66], [4.87, 9.84, 3.89], [4.0, 8.73, 1.38], [1.38, 2.65, 4.84], [10.79, 2.99, 10.79], [8.16, 3.27, 6.72], [2.47, 0.24, 3.63], [4.12, 0.03, 9.21], [6.23, 3.04, 2.04], [7.4, 7.35, 9.7], [0.11, 10.32, 2.59], [9.57, 1.35, 3.29], [6.65, 9.71, 8.18], [0.8, 2.17, 2.24], [6.38, 10.62, 0.09], [4.09, 10.64, 6.47], [0.15, 7.13, 5.32], [8.29, 3.29, 0.43], [2.43, 8.45, 6.38], [8.1, 4.57, 8.98], [7.8, 1.42, 9.65], [1.26, 8.59, 0.64], [6.32, 4.39, 4.85], [5.4, 2.1, 10.73], [10.67, 7.21, 2.71], [3.03, 3.11, 0.63], [5.41, 7.19, 7.8], [4.13, 2.58, 5.85], [3.59, 3.78, 3.21], [0.65, 10.23, 5.29], [8.79, 3.86, 3.25], [8.73, 6.18, 4.74]], "Sr": [[6.48, 10.52, 5.8], [3.73, 6.74, 2.88], [10.79, 10.58, 10.41], [3.66, 8.64, 8.51], [4.73, 1.64, 3.55], [2.07, 4.58, 9.45]], "Zr": [[3.02, 9.79, 5.02], [2.35, 9.97, 1.75], [8.75, 2.56, 4.82], [1.84, 3.92, 2.18]]}}, "density": {"method": "The volume that VASP's r²SCAN+rVV10 gave after the learned potential's quench.", "known_error": "It was 4% from the measured density (root mean square) in 45 oxide glasses and dense films.", "g_per_cm3": 7.91}, "thermal_conductivity": {"method": "Calculated by the harmonic theory of Allen and Feldman, in r²SCAN+rVV10 without spin, by our plane-wave PAW DFT code. That relaxed the cell's atoms again at its volume, to 0.003 eV/Å, and found its force constants by perturbation theory, at 500 eV and Γ. They were interpolated to 4×4×4 wavevectors, with the long-ranged forces of the Born charges. A mode's diffusivity sums its couplings to the others by the heat flux, and we gave that sum's delta function a Gaussian's standard deviation of 1.1 meV, which is four spacings of the lower half of the modes. The modes have Bose–Einstein statistics, and the structure is frozen at every temperature. Anharmonicity, the long free paths of sound waves, any electrons' heat and a film's interfaces are left out.", "known_error": "It usually reads low, and it failed its check on films. For about 55 bulk oxide glasses at room temperature, it gave a median 0.8 of the measured value, and 0.65 to 1.1 for eight in ten. About a quarter of those were measured as diffusivities, which we multiplied by our own heat capacities. For 19 oxide and nitride films the median was 0.8 too, but that range was 0.5 to 1.6, and it predicted the changes between one laboratory's films no better than assuming none. In–Zn and In–Ga–Zn oxides read 0.45 to 0.75, and no oxide of Hf or Zr could be checked. Other temperatures are nearly unchecked, and the cold values can be much lower still, as Si₃N₄'s was at 100 K.", "at_300_k_w_per_m_k": 0.72, "along_x_y_and_z_at_300_k_w_per_m_k": [0.716, 0.741, 0.703], "by_temperature_w_per_m_k": {"100 K": 0.373, "150 K": 0.502, "200 K": 0.599, "250 K": 0.67, "300 K": 0.72, "400 K": 0.783, "500 K": 0.817, "600 K": 0.838}}, "dielectric_response": {"method": "Perturbation theory in r²SCAN+rVV10 by our DFT code, on a shifted 2×2×2 mesh, with the ions' part from the harmonic modes at Γ. One soft mode can dominate that part in a cell.", "known_error": "These weren't themselves checked against measurements. In 356 oxide cells both constants were a median 2% above those of a method in VASP, whose static constant erred by about 25% against measured oxides. That one was 1.6 to 1.8 times too high for five of nine films with much La or Zr, and only 0.4 to 0.6 of the four highest measured constants, those of Nb₂O₅, SrTa₂O₆, LaLuO₃ and a bismuth borate.", "electronic_dielectric_constant": 4.01, "static_dielectric_constant": 17.8, "mean_born_charges_e": {"Hf": 4.8, "O": -2.42, "Sr": 2.65, "Zr": 4.75}}, "run_times": ["r²SCAN+rVV10 relaxation, perturbation theory with a field and Allen–Feldman sums in our DFT code (99 atoms): 911 s on 16 vCPUs (AMD EPYC)."]}